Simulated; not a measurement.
{"step": "CHCHCHCHCH* → CHCHCCHCH* + H*", "face": "Ir(100)", "about": "Part of a network of reactions for the thermal atomic layer deposition of Ir on itself. The slab was cut from the crystal at rev-vdW-DF2's lattice (a = 3.859 Å), and is 7.7 Å thick, with its lowest 60% of atoms held. In rev-vdW-DF2 its surface energy is 22% above that of the lowest face that was tried, (111). In rev-vdW-DF2's tests of this slab with Cl, CO and an adatom, a finer k-mesh than the energies' moved an energy of adsorption by up to 0.009 eV (0.5%), a wider cell (where the site was the same) by 0.02 eV (0.9%), and more held layers by 0.06 eV (3.3%), where the percentages are of those energies' mean size. This face is as it was cut. A real clean Ir(100) takes on a denser, nearly hexagonal top layer, which many adsorbates undo, and which wasn't calculated.", "method": "Plane-wave PAW DFT in our DFT code. rev-vdW-DF2 made the structures and vibrations, from starts that learned potentials proposed, and r²SCAN+rVV10, optB88-vdW and RPBE are single points on those structures. optB88-vdW is close kin to rev-vdW-DF2, so their agreement shows little, and RPBE has no dispersion, so it binds large fragments too weakly. A star marks what is adsorbed. Each fragment is alone in its cell on a clean face, where a film that grows is crowded and rough. Energies are electronic, with no zero-point energy unless they say so. The slab is Ir80, with its lowest 48 atoms held, in a cell of 1.19 nm² by 25 Å, with a dipole correction. Its k-mesh is 2×2 shifted for structures and 3×3 shifted for energies, which are extrapolated from a Gaussian smearing of 0.2 eV. Each energy had a search for lower electronic states. rev-vdW-DF2's also tested for a magnet, and the other methods have spin only where it found one. Wavenumbers are with the slab held still, so by the reduced mass the stretch of a bond to one of its atoms is too low, by up to about half where that atom is much the lighter. Reactants and products are each at their lowest found, and apart, from runs that aren't among those timed here. Atoms count as bonded within 1.22 times the sum of their covalent radii plus 0.1 Å, and hollows of different stacking aren't told apart.", "search": "The learned potential PET-MAD began 18 scans and 40 guesses with the bonds half made, and refined the lowest, which it also tried at 24 other places. Another learned potential climbed from 32 copies of the lowest tops. DFT tried 1 of the lowest paths, and a lower one may exist. Moves between sites and conformers are taken to be faster than the step. One calculator jumped between all these structures, which is the likely cause of any warning on its trajectory's energy.", "known_errors": ["Against 15 barriers of small molecules on Ru, Rh, Ir and NiAl, derived from measurements (three are those of functionals that match molecular beams, one of them RPBE), the mean absolute error was 0.41 eV (46% of the mean size) in rev-vdW-DF2, 0.50 (55%) in r²SCAN+rVV10, 0.35 (39%) in optB88-vdW and 0.16 (18%) in RPBE. On average rev-vdW-DF2 put the 7 from the gas 0.56 eV (77%) too low, the 5 splittings on the surface 0.29 eV (31%) too low and the 3 recombinations 0.28 eV (22%) too high. In rev-vdW-DF2, 29 differences between them of over 0.2 eV (0.87 on average) were 58% off, and 86% had the right sign. So rev-vdW-DF2 missed our pass mark (0.2 eV and 25%, with differences under 50% off and 85% right in sign). RPBE met it. Trends between faces are barely tested. No measured case had a halogen, a precursor or a large ligand, or was on Mo or a silicide.", "A random 162 steps were searched again on PET-MAD alone, about three times as hard and from another seed. In rev-vdW-DF2 its top was over 0.1 eV lower (about 14% of a typical barrier) in 24, and that much higher in 11. Only 10 of the lower ones were converged saddles that lead to the products, and those were at most 0.5 eV lower.", "As a test of the program alone, VASP made r²SCAN+rVV10 single points on the same structures for 1099 steps of smaller fragments without spin. Its barriers differed from our DFT code's by a mean 0.004 eV (0.6% of their mean size), and by at most 0.03."], "outcome": "In DFT a rough band between a minimum of the reactants and one of the products showed no saddle above both, so the top is the highest minimum on it.", "top_above_the_reactants_eV": {"rev-vdW-DF2": -0.09, "r²SCAN+rVV10": -0.23, "optB88-vdW": -0.01, "RPBE": -0.01, "range": "0.22 eV, of values near zero (0.22 eV without RPBE)"}, "reaction_energy_eV": {"rev-vdW-DF2": -0.85, "r²SCAN+rVV10": -1.06, "optB88-vdW": -0.8, "RPBE": -0.77, "range": "0.29 eV, 33% of their mean size (0.26 eV without RPBE)", "signs": "agree"}, "rates": {"about": "By transition-state theory, at kT/h over the highest in free energy of the top and the two sides, with no tunnelling, diffusion or count of equivalent paths. Where two fragments meet, a constant is per site, and is to be multiplied by both coverages. The adsorbate's atoms vibrate harmonically on a rigid slab, with imaginary modes and those under 50 cm⁻¹ raised to that, which understates the entropy of what is loosely bound.", "°C": [200, 300, 400], "forward": "In every method its free energy only falls, so it's at the theory's ceiling of kT/h, about 1e13 per s.", "backward": {"rev-vdW-DF2_zero_point_change_to_the_top_eV": 0.05, "rev-vdW-DF2_prefactor_over_the_top_at_300_°C_per_s": "1.2e+13", "log10_rate_constant_per_s": {"rev-vdW-DF2": [2.6, 4.5, 5.8], "r²SCAN+rVV10": [0.5, 2.7, 4.3], "optB88-vdW": [3.2, 5.0, 6.2], "RPBE": [3.5, 5.2, 6.4], "range": [3.0, 2.5, 2.1], "range_without_RPBE": [2.7, 2.3, 1.9]}}}, "in_rev-vdW-DF2": {"apart": {"CHCHCHCHCH*": "C to 2 Ir (×2); C to 1 Ir (×3)", "CHCHCCHCH*": "C to 2 Ir (×3); C to 1 Ir", "H*": "H to 2 Ir"}, "along_the_path": {"before": {"eV_against_the_top_on_the_structures_mesh": 0.0, "parting_C5–H6_Å": 1.25, "bonded": "C to 2 Ir (×3); C to 1 Ir (×2); H to 1 Ir"}, "top": {"eV_against_the_top_on_the_structures_mesh": 0.0, "parting_C5–H6_Å": 1.25, "bonded": "C to 2 Ir (×3); C to 1 Ir (×2); H to 1 Ir"}, "after": {"eV_against_the_top_on_the_structures_mesh": -0.7, "parting_C5–H6_Å": 2.79, "bonded": "C to 2 Ir (×3); H to 2 Ir"}}, "at_the_top": {"bonds_to_the_slab_Å": {"C1–Ir(s)": [2.06, 2.12], "C3–Ir(s)": [2.46], "C5–Ir(s)": [2.12, 2.2], "H6–Ir(s)": [1.75], "C7–Ir(s)": [2.46], "C9–Ir(s)": [2.06, 2.12]}, "own_bonds_Å": {"C1–C3": 1.45, "C3–C5": 1.46, "C5–H6": 1.25, "C5–C7": 1.46, "C7–C9": 1.45}, "bader_charge_e": -0.53, "bader_charges_e": {"C1": -0.25, "C3": -0.06, "C5": -0.23, "C7": -0.06, "C9": -0.25}, "work_function_eV": {"clean": 5.81, "with_it": 4.92}, "d_band_centre_of_the_bonded_atoms_when_clean_eV": -2.02, "largest_move_of_a_slab_atom_Å": 0.15, "wavenumbers_cm-1": "148 218 277 305 378 391 482 494 526 573 618 765 766 839 847 871 965 1027 1133 1136 1151 1170 1178 1319 1350 1768 3015 3016 3034 3035", "structure_Å": "C1 0.00 0.00 1.63; H2 -0.04 -0.80 2.38; C3 -0.63 1.25 1.99; H4 -1.40 1.24 2.78; C5 -0.05 2.54 1.63; H6 1.20 2.53 1.78; C7 -0.63 3.82 1.99; H8 -1.40 3.83 2.78; C9 0.00 5.07 1.63; H10 -0.04 5.87 2.38; Ir(s) 1.35 -0.20 0.09; Ir(s) -1.42 -0.23 0.07; Ir(s) -1.48 2.54 0.07; Ir(s) 1.48 2.54 0.05; Ir(s) 1.35 5.27 0.09; Ir(s) -1.42 5.30 0.07"}}, "notes": ["In rev-vdW-DF2, r²SCAN+rVV10 the top lies below the reactants or the products, so the barrier is only the rise to the higher of those."], "run_times": ["a search for a fragment's poses with the learned potential PET-MAD (90 atoms): 1,007 s on 16 vCPUs (Intel Xeon).", "a search for a step's saddles with the learned potential PET-MAD (90 atoms): 1,150 s on 16 vCPUs (AMD EPYC).", "rev-vdW-DF2 search for a saddle and its ends in our DFT code, with the learned potential PET-MAD choosing the steps (90 atoms): 1,781 s on 16 vCPUs (Intel Xeon).", "rev-vdW-DF2 relaxation of a slab in our DFT code (80 atoms): 58 s on 16 vCPUs (Intel Xeon).", "rev-vdW-DF2 single point on a slab in our DFT code, with a search for lower electronic states, 3 runs (80 to 90 atoms): 29 to 641 s each on 16 vCPUs (AMD EPYC, Intel Xeon).", "r²SCAN+rVV10 single point on a slab in our DFT code, with a search for lower electronic states, 2 runs (80 to 90 atoms): 193 to 483 s each on 16 vCPUs (AMD EPYC, Intel Xeon).", "optB88-vdW single point on a slab in our DFT code, with a search for lower electronic states, 2 runs (80 to 90 atoms): 49 to 116 s each on 16 vCPUs (AMD EPYC).", "RPBE single point on a slab in our DFT code, with a search for lower electronic states, 2 runs (80 to 90 atoms): 53 to 56 s each on 16 vCPUs (AMD EPYC).", "searches for saddles and their ends with a learned potential, and not DFT (90 atoms): 6 s on one shared H100.", "rev-vdW-DF2 force constants of an adsorbate by finite differences in our DFT code, 2 runs (90 atoms): 1,339 to 2,128 s each on 16 vCPUs (Intel Xeon)."]}